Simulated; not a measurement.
{"material": "amorphous SiO₂/largely crystalline HfO₂ with an oxide layer of 75% Lu and 25% Sr", "family": "dipole layers between amorphous silica and largely crystalline hafnia", "design": {"dopant": "Lu", "codopant": "Sr", "share": 25}, "added_cations_1e14_per_cm2": {"Lu": 5.44, "Sr": 1.81}, "method": "Learned potentials made this structure. NEP89 quenched the two films, and PET-MAD relaxed them, and then, with every mass set to 25 u, melted the middle of the stack at 5000 K, held it at 3200 K for 4.5 ps, cooled it to 1400 K in 9 ps and then to 100 K, and relaxed it. r²SCAN at 500 eV (PAW, Γ point, dipole correction) then relaxed it for up to 12 steps, towards 0.12 eV/Å. Atoms tagged 0 stayed where the potentials put them, and those tagged 2 moved as one body. The undoped stacks' and crystalline oxides' values were calculated beforehand in the DFT code, with the same PAW files. A threshold shift is the vacuum step of a blank, which is the same stack with a layer of HfO₂, less this stack's.", "check_against_measurements": "This method missed its check: for six elements, differences between mean shifts were 0.32 V off, where 0.25 was allowed and predicting no change gives 0.44. That supports a large change's direction, and not its size. The other quantities are unchecked. No measured shift was compared for Lu. Measured with Sr alone, in other stacks: the most negative of five caps of unknown dose (Kirsch et al., Applied Physics Letters, 2008), whose shifts were 0.25 to 0.6 V in size (Sivasubramani et al., VLSI Symposium 2007).", "limits": "There is no silicon channel, gate metal or fixed charge, and the layer was put at the interface by hand. The potentials have no explicit long-range electrostatics. PET-MAD's energies favour large dipoles more than r²SCAN's do, so it probably exaggerates differences between layers. The slab's free faces can set its gap. The melt's height is fixed by an assumed volume for each oxide, which the added thickness mostly repeats.", "note": "This is one small glass. Its step scatters from glass to glass by 0.6 to 1.2 V, depending on the layer, so only the mean of many is a prediction. A state's shares are as the DFT code divides it among the atoms, and another division would give other shares.", "zero_of_the_shifts": "The blank only adds HfO₂ to HfO₂, which should shift nothing, yet its vacuum step lies 0.26 ± 0.05 V from that of the stack with no layer, for an unknown cause. So the zero of these shifts is unsure by about that much, and those from the blank were mostly more negative than the measured ones.", "threshold_shift_of_all_cells_V": {"mean": -0.418, "standard_error": 0.079, "cells": 126, "mean_from_the_stack_with_no_layer": -0.154}, "r2SCAN": {"vacuum_step_hafnia_less_silica_eV": -1.103, "slab_gap_eV": 4.294, "highest_filled_state_shares": {"O": 0.9, "Si": 0.0, "Hf": 0.02, "Lu": 0.07, "Sr": 0.01}, "lowest_empty_state_shares": {"O": 0.4, "Si": 0.0, "Hf": 0.6, "Lu": 0.0, "Sr": 0.0}, "threshold_shift_V": -0.515, "largest_force_left_eV_per_angstrom": 0.531, "dopants": {"Lu": {"effective_coordination_number": 5.1, "oxygen_bond_angstrom": 2.2, "share_of_its_oxygens_on_Si": 0.42, "share_of_its_oxygens_on_Hf": 0.65}, "Sr": {"effective_coordination_number": 6.15, "oxygen_bond_angstrom": 2.598, "share_of_its_oxygens_on_Si": 0.57, "share_of_its_oxygens_on_Hf": 0.36}}, "Si_O_Si_bridges": 40, "oxygens_on_one_Si": 16, "O_O_bonds": 0}, "structure_from_the_learned_potentials": {"cell_angstrom": [10.5, 10.5, 30.0], "elements": "O O O O O O Si Si O Si Si O Si Si O O O Si O O O O O Si O Si O O O O O O Si O O Si Si Si O Si O O O O Si O O O Si O O Si Si Si O Si O O O Si O Si O O O Si O O O Si O O O Hf O Hf O O Hf O O O O O Hf Hf O O O O O O Hf O Hf O O O O Hf O O O O O O Hf Hf Hf Hf O O Hf O O O Hf Hf O O O Hf O O O Hf Hf Hf O Hf O O O Hf Hf O O Hf O O O O O Hf Lu O O O O Lu O Lu O Lu O O Sr Lu O O Sr O Lu", "tags": "0100101101011100000011111000011001011101100101010000111000100011111111112112211222121222121121121111222111121211222221222121222221211211121121111111111111111111111", "positions_angstrom": [[6.141, 8.973, 7.784], [1.28, 3.544, 13.854], [9.391, 1.949, 9.544], [10.166, 5.298, 6.738], [1.147, 7.841, 10.328], [6.963, 2.756, 8.897], [8.303, 3.235, 9.74], [10.191, 0.315, 12.563], [1.742, 6.793, 5.966], [4.44, 8.685, 10.888], [8.683, 5.002, 7.344], [8.876, 0.206, 11.545], [8.988, 7.105, 13.338], [4.291, 1.463, 14.947], [5.403, 3.307, 6.939], [3.148, 7.397, 8.143], [1.824, 9.548, 8.467], [3.17, 6.574, 6.738], [3.683, 3.306, 8.917], [4.172, 9.455, 9.534], [6.024, 8.809, 11.326], [9.806, 7.711, 14.61], [9.668, 7.424, 11.917], [3.677, 3.118, 10.564], [4.199, 7.074, 10.648], [0.199, 6.823, 6.489], [8.494, 9.266, 7.06], [4.538, 7.1, 6.01], [6.724, 8.22, 5.489], [4.271, 1.67, 11.11], [3.327, 5.808, 15.402], [7.877, 6.436, 7.123], [0.592, 8.653, 9.054], [2.224, 3.281, 11.269], [10.077, 9.801, 9.538], [9.039, 0.429, 9.944], [0.711, 7.952, 11.878], [2.449, 9.657, 16.04], [7.638, 0.006, 9.298], [6.247, 7.584, 12.407], [7.358, 2.546, 14.16], [3.407, 5.007, 6.99], [8.854, 4.558, 8.918], [1.551, 6.947, 12.794], [5.357, 8.448, 6.427], [8.629, 5.585, 13.626], [4.016, 9.436, 6.769], [2.415, 1.252, 12.916], [8.147, 7.855, 6.278], [7.968, 3.675, 6.659], [6.979, 1.038, 6.951], [7.304, 10.127, 7.772], [3.749, 0.652, 12.306], [5.134, 5.748, 10.433], [4.809, 0.608, 13.575], [4.506, 4.257, 7.906], [0.11, 7.644, 7.89], [5.345, 5.358, 8.819], [5.001, 7.676, 13.363], [3.329, 9.028, 8.218], [9.567, 7.525, 5.51], [6.842, 2.643, 7.287], [7.882, 3.518, 11.243], [9.489, 0.222, 13.993], [3.566, 9.598, 11.9], [10.332, 3.703, 19.997], [4.629, 4.357, 11.126], [9.588, 2.581, 16.228], [6.389, 6.165, 11.503], [1.534, 2.602, 12.607], [0.675, 9.543, 12.311], [0.18, 1.8, 12.166], [10.38, 3.59, 24.509], [3.3, 9.448, 19.015], [10.365, 5.17, 20.713], [10.378, 10.28, 22.984], [5.128, 9.162, 22.696], [6.896, 5.294, 20.846], [5.137, 6.484, 20.379], [5.128, 6.44, 22.497], [5.129, 3.91, 22.687], [6.876, 3.591, 24.507], [1.84, 5.66, 18.741], [8.628, 9.166, 22.691], [5.221, 1.108, 20.379], [6.878, 5.029, 22.977], [10.38, 6.396, 24.449], [10.376, 1.147, 24.461], [5.091, 5.083, 18.806], [1.627, 9.16, 22.692], [6.768, 7.783, 19.792], [3.382, 5.316, 20.85], [1.627, 7.688, 24.081], [7.645, 0.029, 16.2], [1.64, 6.576, 14.751], [8.629, 3.915, 22.695], [1.786, 0.347, 18.862], [1.675, 8.279, 18.903], [8.335, 5.709, 18.661], [7.081, 9.326, 17.882], [5.136, 1.189, 22.5], [8.628, 6.443, 22.494], [3.375, 8.836, 24.511], [6.946, 0.139, 20.96], [3.568, 2.46, 20.042], [5.292, 10.274, 18.855], [3.106, 4.168, 18.937], [1.628, 2.441, 24.086], [8.451, 6.779, 20.306], [5.127, 7.69, 24.084], [5.44, 1.722, 16.043], [6.639, 2.465, 19.935], [10.38, 5.027, 22.978], [3.379, 6.394, 24.453], [1.632, 6.438, 22.495], [10.376, 8.838, 24.508], [3.378, 10.275, 22.983], [7.706, 2.101, 16.029], [6.877, 6.397, 24.452], [6.878, 8.839, 24.51], [8.629, 1.195, 22.5], [1.695, 1.498, 20.437], [1.63, 3.908, 22.691], [3.97, 2.931, 14.375], [3.379, 3.588, 24.508], [3.379, 5.026, 22.978], [8.627, 7.693, 24.079], [5.13, 2.443, 24.082], [3.381, 1.146, 24.452], [8.576, 1.349, 20.396], [1.624, 1.188, 22.503], [3.689, 7.822, 20.214], [10.174, 7.74, 20.286], [6.878, 10.281, 22.985], [7.045, 4.187, 18.954], [10.37, 0.09, 20.791], [8.925, 8.471, 17.571], [8.628, 2.442, 24.086], [3.003, 0.6, 15.495], [6.901, 3.72, 17.034], [6.882, 1.148, 24.46], [8.547, 0.252, 18.774], [10.376, 2.517, 21.096], [1.629, 6.815, 20.247], [4.834, 7.308, 15.378], [6.36, 7.944, 16.714], [0.422, 5.482, 15.847], [6.057, 5.478, 14.875], [2.435, 8.416, 14.986], [4.782, 4.075, 15.897], [0.925, 9.842, 16.585], [7.093, 4.316, 13.049], [7.579, 7.988, 13.245], [9.57, 9.527, 15.73], [3.602, 9.109, 17.055], [1.177, 3.216, 19.197], [7.14, 0.229, 13.189], [10.44, 9.477, 18.896], [8.94, 3.24, 19.284], [2.986, 3.564, 17.079], [8.369, 6.079, 16.247], [3.385, 0.048, 20.87], [0.989, 3.491, 15.934]]}, "structure_after_r2SCAN": {"cell_angstrom": [10.5, 10.5, 30.0], "elements": "O O O O O O Si Si O Si Si O Si Si O O O Si O O O O O Si O Si O O O O O O Si O O Si Si Si O Si O O O O Si O O O Si O O Si Si Si O Si O O O Si O Si O O O Si O O O Si O O O Hf O Hf O O Hf O O O O O Hf Hf O O O O O O Hf O Hf O O O O Hf O O O O O O Hf Hf Hf Hf O O Hf O O O Hf Hf O O O Hf O O O Hf Hf Hf O Hf O O O Hf Hf O O Hf O O O O O Hf Lu O O O O Lu O Lu O Lu O O Sr Lu O O Sr O Lu", "tags": "0100101101011100000011111000011001011101100101010000111000100011111111112112211222121222121121121111222111121211222221222121222221211211121121111111111111111111111", "positions_angstrom": [[6.141, 8.973, 7.784], [1.66, 3.717, 13.716], [9.391, 1.949, 9.544], [10.166, 5.298, 6.738], [1.183, 7.888, 10.337], [6.963, 2.756, 8.897], [8.31, 3.227, 9.726], [10.178, 0.31, 12.676], [1.742, 6.793, 5.966], [4.408, 8.63, 10.882], [8.683, 5.002, 7.344], [8.878, 0.227, 11.62], [9.09, 6.987, 13.331], [4.387, 0.92, 14.919], [5.403, 3.307, 6.939], [3.148, 7.397, 8.143], [1.824, 9.548, 8.467], [3.17, 6.574, 6.738], [3.683, 3.306, 8.917], [4.172, 9.455, 9.534], [5.938, 8.697, 11.495], [9.823, 7.575, 14.636], [9.754, 7.431, 11.94], [3.613, 3.083, 10.515], [4.178, 7.028, 10.646], [0.199, 6.823, 6.489], [8.494, 9.266, 7.06], [4.538, 7.1, 6.01], [6.724, 8.22, 5.489], [4.211, 1.627, 10.989], [3.724, 5.075, 15.285], [7.877, 6.436, 7.123], [0.592, 8.653, 9.054], [2.107, 3.182, 11.112], [10.077, 9.801, 9.538], [9.035, 0.422, 9.989], [0.795, 7.963, 11.909], [2.893, 8.907, 16.12], [7.638, 0.006, 9.298], [6.236, 7.382, 12.459], [7.822, 2.331, 14.225], [3.407, 5.007, 6.99], [8.854, 4.558, 8.918], [1.692, 6.964, 12.756], [5.357, 8.448, 6.427], [8.962, 5.419, 13.579], [4.016, 9.436, 6.769], [2.449, 1.262, 12.85], [8.147, 7.855, 6.278], [7.968, 3.675, 6.659], [6.979, 1.038, 6.951], [7.304, 10.127, 7.772], [3.732, 0.608, 12.182], [5.104, 5.687, 10.442], [4.871, 0.586, 13.347], [4.506, 4.257, 7.906], [0.11, 7.644, 7.89], [5.345, 5.358, 8.819], [5.118, 7.295, 13.566], [3.329, 9.028, 8.218], [9.567, 7.525, 5.51], [6.842, 2.643, 7.287], [7.907, 3.476, 11.232], [9.552, 0.114, 14.15], [3.484, 9.535, 11.865], [10.996, 3.104, 20.148], [4.484, 4.342, 11.124], [10.454, 2.164, 16.121], [6.376, 6.05, 11.468], [1.573, 2.616, 12.557], [0.69, 9.568, 12.371], [0.141, 1.848, 12.426], [11.069, 3.014, 24.658], [3.969, 8.899, 19.108], [10.969, 4.563, 20.872], [11.067, 9.704, 23.132], [5.817, 8.586, 22.845], [7.608, 4.676, 20.983], [5.874, 5.937, 20.53], [5.817, 5.864, 22.646], [5.818, 3.334, 22.836], [7.565, 3.015, 24.655], [2.488, 5.094, 18.951], [9.317, 8.59, 22.84], [5.891, 0.545, 20.542], [7.567, 4.453, 23.126], [11.07, 5.82, 24.598], [11.065, 0.571, 24.609], [5.808, 4.524, 18.986], [2.316, 8.584, 22.841], [7.469, 7.175, 19.964], [4.08, 4.786, 21.023], [2.316, 7.112, 24.229], [8.206, -0.262, 16.444], [2.108, 5.867, 14.466], [9.318, 3.339, 22.844], [2.478, -0.199, 18.958], [2.361, 7.735, 19.054], [8.971, 5.119, 18.734], [7.664, 8.864, 17.951], [5.825, 0.613, 22.648], [9.317, 5.867, 22.643], [4.064, 8.26, 24.66], [7.609, -0.44, 21.109], [4.259, 1.89, 20.26], [5.936, 9.758, 18.953], [3.802, 3.628, 19.234], [2.317, 1.865, 24.234], [9.149, 6.133, 20.435], [5.816, 7.114, 24.232], [5.785, 1.133, 15.677], [7.327, 1.893, 20.098], [11.069, 4.451, 23.126], [4.068, 5.818, 24.602], [2.322, 5.862, 22.644], [11.065, 8.262, 24.656], [4.067, 9.699, 23.131], [8.583, 1.726, 15.938], [7.566, 5.821, 24.6], [7.568, 8.263, 24.658], [9.318, 0.619, 22.648], [2.346, 0.887, 20.582], [2.319, 3.332, 22.84], [3.686, 2.345, 14.912], [4.068, 3.012, 24.657], [4.068, 4.45, 23.127], [9.316, 7.117, 24.228], [5.819, 1.867, 24.23], [4.07, 0.57, 24.601], [9.236, 0.767, 20.543], [2.313, 0.612, 22.651], [4.418, 7.26, 20.282], [10.838, 7.136, 20.354], [7.567, 9.705, 23.133], [7.713, 3.581, 19.048], [11.093, -0.504, 20.915], [9.492, 8.007, 17.558], [9.318, 1.866, 24.235], [3.374, -0.256, 15.317], [7.508, 2.98, 17.13], [7.572, 0.572, 24.609], [9.211, -0.354, 18.955], [11.018, 1.923, 21.252], [2.343, 6.292, 20.402], [5.175, 6.716, 15.558], [6.847, 7.529, 16.783], [0.945, 5.146, 15.828], [6.428, 4.959, 15.007], [2.825, 7.625, 15.166], [5.349, 3.349, 15.982], [1.438, 9.224, 16.748], [7.454, 4.095, 13.194], [7.62, 7.748, 13.223], [10.065, 9.24, 15.808], [4.131, 8.512, 17.114], [1.891, 2.651, 19.423], [7.16, -0.103, 13.478], [11.084, 8.886, 18.968], [9.63, 2.642, 19.381], [3.75, 3.166, 17.355], [9.062, 5.789, 16.345], [4.059, -0.548, 21.0], [1.903, 3.22, 15.956]]}, "run_times": ["melt and quench of 2 cells with the learned potential PET-MAD, 64 runs (163 atoms): 2,035 to 5,457 s each on 4 vCPUs (AMD EPYC, Intel Xeon).", "r²SCAN relaxation, 127 runs (163 atoms): 138 to 1,285 s each on 16 vCPUs (AMD EPYC, Intel Xeon).", "HSE06 single point, 4 runs (163 atoms): 678 to 1,212 s each on 16 vCPUs (Intel Xeon)."]}